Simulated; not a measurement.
{"formula": "Ca3GaP3", "space_group": "Pnma", "property": "effective masses", "method": {"name": "r²SCAN without spin–orbit coupling or phonons, as the bare bands' conductivity masses, averaged over each edge's carriers at 300 K", "program": "The DFT code and BoltzTraP2 26.3.1", "known_error": "In our tests against HSE06 with spin–orbit coupling, r²SCAN's mean masses were 8% off for the electrons of 12 semiconductors and 13% off for the holes of nine, which were mostly too light."}, "notes": ["A carrier's mass is the harmonic mean over directions.", "The distance to the next band is the least at one k-point, among the states within 0.1 eV of the edge."], "caution": "The crystal's structure or ground state is in some doubt; see the notes after the results.", "structure": {"cell": {"a": 11.97, "b": 4.07, "c": 13.068}, "sites": [["Ca", "4c", 0.0692, 0.25, 0.1063], ["Ca", "4c", 0.2738, 0.25, 0.2881], ["Ca", "4c", 0.3549, 0.25, 0.0003], ["Ga", "4c", 0.0594, 0.25, 0.7024], ["P", "4c", 0.042, 0.25, 0.3503], ["P", "4c", 0.1005, 0.25, 0.8838], ["P", "4c", 0.2431, 0.25, 0.6251]], "relaxed_in": "r²SCAN", "starting_structure": "a calculated one from the Alexandria database"}, "values": {"electron_mass_mₑ": 0.35, "electron_masses_by_direction_mₑ": {"along b": 0.15, "along a": 0.73, "along c": 1.8}, "electron_density_of_states_mass_mₑ": 0.58, "effective_density_of_conduction_states_at_300_K_per_cm3": 1.1e+19, "conduction_bottom_at": "Γ", "distance_to_the_next_conduction_band_eV": 0.03, "hole_mass_mₑ": 0.53, "hole_masses_by_direction_mₑ": {"along b": 0.25, "along c": 1.2, "along a": 1.4}, "hole_density_of_states_mass_mₑ": 0.69, "effective_density_of_valence_states_at_300_K_per_cm3": 1.5e+19, "valence_top_at": "Γ", "distance_to_the_next_valence_band_eV": 0.02}, "ground_state": {"method": "r²SCAN", "program": "dft", "energy_above_hull_meV_per_atom": 0, "magnetic_order": "none"}, "notes_on_the_results": {"notes": ["The remaining notes are on the crystal's structure and ground state.", "Learned potentials relaxed some other structures of this formula and put them higher, and DFT didn't calculate them, so one may still be lower.", "At its size, the gap in r²SCAN is typically 20 to 40% too narrow, by our tests, and can be under half the real one."]}, "run_times": {"this_property": ["r²SCAN single point with band energies, 6 runs (28 atoms, 40 k-points): from 16 s (bands at 24 k-points) to 62 s (bands at 320 k-points) on 16 vCPUs (AMD EPYC), summing to 4.2 min.", "BoltzTraP2, band interpolation and Boltzmann transport (28 atoms, 9 bands, 455 irreducible k-points): 9 s on 4 vCPUs (Intel Xeon).", "Together these used 68 vCPU-minutes."]}}